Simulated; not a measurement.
{"formula": "La6Mg5Sn", "space_group": "Cmmm", "property": "Mössbauer parameters", "of": {"nucleus": "119Sn"}, "method": {"name": "r²SCAN", "program": "dft", "known_error": "In our tests its isomer shifts missed 27 measured ones by 0.12 mm/s on average, and its splittings were typically a quarter off, and too large for tin(II)."}, "notes": ["The parameters are for atoms at rest. Velocities are for the γ ray of 23.87 keV. The splitting has the sign of eQVzz, for the excited level's tabulated quadrupole moment Q of −132 mb (Stone, IAEA, INDC(NDS)-0833, 2021).", "The isomer shift is against CaSnO₃ or SnO₂, from the density at the nucleus by a straight line that is fitted to the measured shifts of 27 sites. How well it ranks similar crystals hasn't been tested.", "Spin–orbit coupling is left out, which can move the gradients at and beside Sn. In our tests it moved some heavy elements' by next to nothing, and Bi's in Bi₂Se₃ by over half."], "structure": {"cell": {"a": 5.627, "b": 16.923, "c": 7.9}, "sites": [["La", "4k", 0, 0, 0.2563], ["La", "8n", 0, 0.3355, 0.2489], ["Mg", "2b", 0.5, 0, 0], ["Mg", "4i", 0, 0.1661, 0], ["Mg", "4j", 0, 0.1742, 0.5], ["Sn", "2c", 0.5, 0, 0.5]], "relaxed_in": "r²SCAN", "starting_structure": "a calculated one from the Alexandria database"}, "values": {"sites": {"Sn": {"isomer_shift_mm_per_s": 1.93, "quadrupole_splitting_mm_per_s": -0.12, "Vzz_1e21_V_per_m2": 1.38, "asymmetry": 0.43, "Vzz_axis": "along b"}}}, "ground_state": {"method": "r²SCAN", "program": "dft", "energy_above_hull_meV_per_atom": 27, "magnetic_order": "none"}, "notes_on_the_results": {"notes": ["By Löwdin's projections, Sn's valence shell holds 1.43 s and 3.17 p electrons, of which the p orbital along the axis of Vzz holds 1.05 electrons, and the two across it 1.06 each on average. These counts move charge from anions to cations, so they compare only between sites with like neighbours, and to about 0.03 electron. In our tests an imbalance of under 0.2 electron followed the gradient poorly. In a few test crystals an s electron was worth about +3.6 mm/s of shift, and a p electron −0.4."]}, "run_times": {"this_property": ["r²SCAN single point with electric field gradients, 2 runs (12 atoms): 14 s (300 k-points) and 20 s (480 k-points) on 16 vCPUs (AMD EPYC).", "r²SCAN single point (12 atoms, 300 k-points): 18 s on 16 vCPUs (AMD EPYC).", "Together these used 14 vCPU-minutes."]}}